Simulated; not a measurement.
{"formula": "K2UF6", "space_group": "P-62m", "property": "magnetic ordering temperature, exchange couplings and magnons", "method": {"name": "r²SCAN+U (U = 1 eV on uranium) fit to collinear orders' energies, with a classical Monte Carlo", "program": "The DFT code and UppASD 6.0.2", "known_error": "Our tests had too few crystals with such spins to give its error."}, "notes": ["The couplings are from the energies of collinear orders, with the relaxed crystal held. 14 runs were made, in cells of up to 36 atoms. The k-meshes have 18 to 48 points.", "The Curie–Weiss temperature is much rougher than an ordering temperature, and can have the wrong sign where couplings compete.", "With the same couplings, quantum spins S would have mean-field and Curie–Weiss temperatures (S + 1)/S times as large as these classical ones.", "With a U the couplings and magnons may still be too strong. Classical spins order too low, which can hide that in the temperature.", "The remaining notes are on the crystal's structure and ground state.", "The ground state's moments on uranium are the spins alone, without the orbital moments that spin–orbit coupling brings. The real moments on uranium, and their order, may be quite different, or they may vanish.", "In our tests on UO₂, CeO₂ and CeF₃, the gap in r²SCAN+U was about 1 to 3 eV too narrow (against the measured gaps in Chen and Kaltsoyannis, J. Phys. Chem. C 126, 11426, 2022; Lukens et al., Chemical Science, 2023; and Itoh et al., Journal of Luminescence, 2009).", "With spin–orbit coupling a gap in r²SCAN+U is usually too narrow, so it needn't be nearer the real one than the gap without.", "r²SCAN+U can choose the wrong magnetic order, or give one to a crystal that really has none."], "caution": "Some of these results are doubtful; see the notes after them.", "values": {"neel_temperature_K": null}, "structure": {"cell": {"a": 6.548, "c": 3.713}, "sites": [["K", "2c", "1/3", "2/3", 0], ["U", "1b", 0, 0, 0.5], ["F", "3f", 0.2272, 0, 0], ["F", "3g", 0.6536, 0, 0.5]], "relaxed_in": "r²SCAN+U (U = 1 eV on uranium)", "starting_structure": "a measured one from the Crystallography Open Database"}, "ground_state": {"method": "r²SCAN+U", "program": "dft", "energy_above_hull_meV_per_atom": 0, "magnetic_order": "antiferromagnetic"}, "notes_on_the_results": {"notes": ["Because of the f moments of U, none of the figures below is given as a value.", "They are fitted to E = −Σ J e·e over pairs of unit vectors, so a positive J favours parallel spins. There are 4 couplings, out to 7.5 Å, which take in those of longer bonds. The fit misses the energies by 0.00 meV per spin, where those energies span 3.2 meV per spin. The spins are U 2.0 μB, by the orders' net moments. Spin–orbit coupling is left out, and the functional describes the f moments of U badly, so what follows may be far from the truth.", "The chief couplings in meV, each with the first atom's number of such neighbours and how their spins lie: U–U −1.60 (2 at 3.71 Å, opposed), 0.00 (6 at 6.55 Å, parallel), 0.00 (2 at 7.43 Å, parallel), 0.00 (12 at 7.53 Å, opposed).", "All of one atom's couplings add up to: U +3.19 meV. In such a sum each counts as positive where it favours this order. In the model, parallel spins lie 3.2 meV per spin above this order, with the structure held.", "In the model this order is stable against every small turn, so no spiral, canting or other order lies lower.", "In a classical Monte Carlo (UppASD) it orders at 0.55 K, against 12 K in mean field. Its couplings of over a twentieth of the strongest join the spins only into chains. The Monte Carlo's figure then rests on what little holds the order together, and on the shape of the sample that was simulated, so it isn't given as a value. Whether and where the real crystal orders would also depend on quantum fluctuations and on the anisotropy, which is left out. The Curie–Weiss temperature is −12 K.", "Magnons, by UppASD's linear spin-wave theory without anisotropy: their band is 3.2 meV wide, and long waves travel at 1.8 km/s in the fastest direction and 0.05 in the slowest."]}, "run_times": {"this_property": ["r²SCAN+U single point, 10 runs (spin-polarised): from 21 s (18 atoms, 48 k-points) to 2.0 min (36 atoms, 18 k-points) on 4 vCPUs (AMD EPYC), summing to 9.3 min.", "r²SCAN+U single point, 4 runs (36 atoms, spin-polarised): from 30 s (25 k-points) to 43 s (18 k-points) on 16 vCPUs (AMD EPYC), summing to 2.5 min.", "UppASD, classical Heisenberg Monte Carlo temperature scan with the model's ground state and spin waves (2 spins and 22 couplings per cell, supercells of some thousands of spins): 31 s on 16 vCPUs (Intel Xeon).", "Together these used 86 vCPU-minutes."]}}